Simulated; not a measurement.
{"formula": "C20H22N4O6", "space_group": "P-1", "property": "band gap under pressure", "method": {"name": "r²SCAN+rVV10, from cells of slightly less and more volume with the shape and atoms relaxed, at 0 K", "program": "dft", "known_error": "In our tests of r²SCAN on nine mostly stiff crystals without moments, the gap's dE/d ln V was on average 1.0 eV from the measured one and its dE/dP 7 meV per GPa, though a soft crystal's error per GPa can be many times that."}, "notes": ["Its molecules, chains or layers are only weakly bound to one another, so the modulus, and any slope per GPa, is rough.", "The remaining notes are on the crystal's structure and ground state.", "In a crystal of molecules, the gap in r²SCAN+rVV10 was typically 35 to 45% narrower than by G₀W₀ in our tests."], "structure": {"cell": {"a": 4.647, "b": 8.587, "c": 12.506, "alpha": 74.78, "beta": 82.86, "gamma": 76.05}, "sites": [["C", "2i", 0.0429, 0.0377, 0.2922], ["C", "2i", 0.0367, 0.6335, 0.0307], ["C", "2i", 0.0557, 0.7898, 0.4361], ["C", "2i", 0.0747, 0.7813, 0.0637], ["C", "2i", 0.0848, 0.0481, 0.6117], ["C", "2i", 0.1853, 0.4733, 0.0818], ["C", "2i", 0.3077, 0.9608, 0.2424], ["C", "2i", 0.3202, 0.712, 0.3885], ["C", "2i", 0.3869, 0.4421, 0.1725], ["C", "2i", 0.4448, 0.7972, 0.292], ["H", "2i", 0.0604, 0.8352, 0.7448], ["H", "2i", 0.092, 0.7557, 0.153], ["H", "2i", 0.1113, 0.115, 0.9604], ["H", "2i", 0.2618, 0.4688, 0.2481], ["H", "2i", 0.2896, -0.0098, 0.5731], ["H", "2i", 0.2799, 0.8181, 0.0242], ["H", "2i", 0.3143, 0.1507, 0.1161], ["H", "2i", 0.3508, 0.2611, 0.7468], ["H", "2i", 0.4246, 0.5857, 0.4259], ["H", "2i", 0.5036, 0.313, 0.1929], ["H", "2i", 0.4515, 0.4791, 0.8507], ["O", "2i", 0.0763, 0.5703, 0.5893], ["O", "2i", 0.3283, 0.2389, 0.4307], ["O", "2i", 0.4355, 0.0365, 0.1479], ["N", "2i", 0.0733, 0.2981, 0.4626], ["N", "2i", 0.1445, 0.3436, 0.0499]], "relaxed_in": "r²SCAN+rVV10", "starting_structure": "a measured one from the Crystallography Open Database"}, "values": {"gap_slope_with_pressure_meV_per_GPa": -153, "gap_slope_with_log_volume_eV": 1.95, "least_direct_gap_slope_with_log_volume_eV": 1.59, "hydrostatic_bulk_modulus_GPa": 12.7}, "ground_state": {"method": "r²SCAN+rVV10", "program": "dft", "energy_above_hull_meV_per_atom": 300, "band_gap_eV": 2.52, "magnetic_order": "none"}, "notes_on_the_results": {"notes": ["With 2% less and more volume (steps of 0.02 in ln V), and the shape and atoms relaxed, the pressure changes by +0.28 and −0.23 GPa, which is a bulk modulus of 12.7 GPa. Each 1% of volume changes a by 0.62%, b by 0.23% and c by 0.27%, and the angles too.", "The r²SCAN+rVV10 gap changes by −40 meV when squeezed and by +38 meV when stretched, so dE/d ln V is 1.95 eV and dE/dP is −153.0 meV per GPa.", "The least direct gap changes by −32 meV when squeezed and by +31 meV when stretched, so its dE/d ln V is 1.59 eV and its dE/dP is −124.6 meV per GPa.", "The remaining notes are on the crystal's structure and ground state.", "Its volume ends 9% smaller than in the measured structure from which it began. The calculation leaves out thermal and zero-point expansion."]}, "run_times": {"this_property": ["r²SCAN+rVV10 relaxation in a fixed cell, 11 runs (52 atoms, 112 k-points): from 46 s (1 step) to 3.0 min (9 steps) on 16 vCPUs, summing to 18 min.", "r²SCAN+rVV10 single point with band energies, 3 runs (52 atoms, 24 k-points): from 17 s to 31 s (both of those: bands at 32 k-points) on 16 vCPUs (Intel Xeon), summing to 68 s.", "Together these used 5.0 vCPU-hours."]}}